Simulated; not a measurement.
{"formula": "CsInVBr6", "space_group": "P312", "property": "orbital make-up of the electronic states", "method": {"name": "r²SCAN+U+rVV10 (U = 1 eV on V), with Löwdin's projections of the states", "program": "our DFT code", "known_error": "In our tests on eleven compounds of Cr to Ni, VASP's U, which acts on other orbitals than our DFT code's, gave the d states 1 to 9 points more of the valence edge, in one made the lowest empty state another band's, and moved the d states' centre up by up to 0.4 eV and the anion's p down by up to 0.6 in the five where those were compared, while another choice of orbitals often changes a share by 10 to 60% of itself."}, "notes": ["Our DFT code projects the states on free atoms' orbitals, made orthogonal by Löwdin's method, and our own script averages over energy, so counts and shares are approximate.", "A shell's centre is the mean energy of the middle 80% of its filled states, over all its element's atoms, and its marks are the means around their 10% and 90% points. Its count includes its share of the bonds, so a formally empty shell has one too.", "Energies are from the valence-band top, and states are counted down to −17 eV. A shell may have gaps between its marks, so its centre is a mean and needn't be a level. Weight in a distant band can pull a mark far out, and the centre too.", "The U lowers the filled states of the shell that it acts on and raises the empty ones, so these figures depend on its size.", "The shares of the highest filled and the lowest empty state are means over any states that are degenerate with them. Those within 0.3 eV can differ, since a flatter band nearby can outweigh that state.", "The rest of the states lies in shells that aren't named, such as most elements' outer s, or in no orbital, as between the atoms. Most metals' empty p shells aren't projected on, so their neighbours' counts and shares take in part of that weight.", "The empty d shell of Cs isn't projected on, so the other atoms' shares take in part of that weight.", "These states are calculated without spin–orbit coupling, which would split Br 4p, Cs 5p and In 5p.", "The remaining notes are on the crystal's structure and ground state.", "In our tests on five chlorides and bromides, the gap in r²SCAN with a U was up to 1.5 eV too narrow.", "r²SCAN+U+rVV10 can choose the wrong magnetic order, or give one to a crystal that really has none."], "values": {"filled_shells": {"Cs 5p": {"electrons_per_atom": 6.0, "centre_eV": -8.07, "lower_mark_eV": -8.1, "upper_mark_eV": -8.0}, "In 5s": {"electrons_per_atom": 0.9, "centre_eV": -6.79, "lower_mark_eV": -14.5, "upper_mark_eV": -5.0}, "In 5p": {"electrons_per_atom": 1.5, "centre_eV": null, "lower_mark_eV": null, "upper_mark_eV": -3.3}, "V 3d": {"electrons_per_atom": 3.6, "centre_eV": -0.76, "lower_mark_eV": -3.3, "upper_mark_eV": 0.0}, "Br 4p": {"electrons_per_atom": 5.5, "centre_eV": -2.74, "lower_mark_eV": -4.4, "upper_mark_eV": -1.7}}, "shares_within_0.3_eV_of_the_valence_band_top_percent": {"V 3d": 83, "Br 4p": 15, "In 5s": 1, "the rest": 1}, "shares_within_0.3_eV_of_the_conduction_band_bottom_percent": {"In 5s": 46, "Br 4p": 39, "V 3d": 4, "the rest": 11}, "shares_of_the_highest_filled_state_percent": {"V 3d": 83, "Br 4p": 16, "In 5p": 1, "the rest": 1}, "shares_of_the_lowest_empty_state_percent": {"In 5s": 38, "Br 4p": 31, "V 3d": 5, "the rest": 26}}, "structure": {"cell": {"a": 6.834, "c": 8.176}, "sites": [["Cs", "1a", 0, 0, 0], ["In", "1d", "1/3", "2/3", 0.5], ["V", "1f", "2/3", "1/3", 0.5], ["Br", "6l", 0.3644, 0.0056, 0.3137]], "relaxed_in": "r²SCAN+U+rVV10 (U = 1 eV on V)", "starting_structure": "a calculated one from the Alexandria database"}, "ground_state": {"method": "r²SCAN+U+rVV10", "program": "our DFT code", "energy_above_hull_meV_per_atom": 46, "magnetic_order": "antiferromagnetic"}, "notes_on_the_results": {"notes": ["Part of In 5p lies far down, among the s bands, which pull its lower mark down to −15.1 eV, and can pull its centre too, which comes out at −7.64 eV, so neither is given as a value.", "The highest energy at which Cs 5p holds most of the states is −8.01 eV, and the next band begins 1.80 eV above that."]}, "run_times": {"this_property": ["Our DFT code, r²SCAN+U+rVV10 single point with density of states (18 atoms, 36 k-points, 280-point k-mesh for the density of states, spin-polarised): 3.0 min on 16 vCPUs (Intel Xeon)."]}}